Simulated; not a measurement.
{"formula": "Ba2Pt7Ga12", "space_group": "P-6", "property": "orbital make-up of the electronic states", "method": {"name": "r²SCAN, with Löwdin's projections of the states", "program": "our DFT code", "known_error": "In our tests on 61 crystals, our DFT code and VASP agreed within 0.05 eV on a centre and 1 point on a share nine times in ten, but another choice of orbitals often changes a share by 10 to 60% of itself, and typically moves a centre by 0.1 eV, or by 0.3 for an early metal's d and 0.7 for a metal's p."}, "notes": ["Our DFT code projects the states on free atoms' orbitals, made orthogonal by Löwdin's method, and our own script averages over energy, so counts and shares are approximate.", "A shell's centre is the mean energy of the middle 80% of its filled states, over all its element's atoms, and its marks are the means around their 10% and 90% points. Its count includes its share of the bonds, so a formally empty shell has one too.", "Energies are from the Fermi level, and states are counted down to −12 eV, or −17 for Ba 5p, Ga 4s and Ga 4p. A shell may have gaps between its marks, so its centre is a mean and needn't be a level. Weight in a distant band can pull a mark far out, and the centre too.", "Densities of states are of both spins, and are converged to about 5%, except beside narrow peaks and in dips. Those at the Fermi level are averaged over about 0.1 eV, so beside a steep edge they take in its tail.", "The rest of the states lies in shells that aren't named, such as most elements' outer s, or in no orbital, as between the atoms. Most metals' empty p shells aren't projected on, so their neighbours' counts and shares take in part of that weight.", "The empty d shell of Ba is projected on for the shares, and not for the counts.", "The d shell of Ba is wide enough to take in part of the neighbours' states, so its weight at the Fermi level can be too high.", "These states are calculated without spin–orbit coupling, which would split Ba 5p and Pt 5d."], "values": {"filled_shells": {"Ba 5p": {"electrons_per_atom": 5.9, "centre_eV": -13.26, "lower_mark_eV": -13.5, "upper_mark_eV": -11.0}, "Pt 5d": {"electrons_per_atom": 9.0, "centre_eV": -3.76, "lower_mark_eV": -5.6, "upper_mark_eV": -2.2}, "Ga 4s": {"electrons_per_atom": 1.2, "centre_eV": -6.65, "lower_mark_eV": -9.9, "upper_mark_eV": -1.5}, "Ga 4p": {"electrons_per_atom": 2.1, "centre_eV": -4.0, "lower_mark_eV": -8.9, "upper_mark_eV": -0.6}}, "states_at_the_fermi_level_per_eV_per_atom": 0.31, "mean_states_per_eV_per_atom_in_ranges_from_the_fermi_level": {"−1.5 to 0 eV": 0.37, "−0.3 to 0 eV": 0.32, "0 to 0.3 eV": 0.27, "0 to 1.5 eV": 0.29}, "shares_at_the_fermi_level_percent": {"Ga 4p": 56, "Pt 5d": 20, "Ba 5d": 9, "Ga 4s": 8, "the rest": 7}, "states_at_the_fermi_level_per_eV_per_atom_of_its_element": {"Ba 5d": 0.28, "Pt 5d": 0.18, "Ga 4s": 0.041, "Ga 4p": 0.3}}, "structure": {"cell": {"a": 10.197, "c": 4.213}, "sites": [["Ba", "1a", 0, 0, 0], ["Ba", "1d", "1/3", "2/3", 0.5], ["Pt", "1e", "2/3", "1/3", 0], ["Pt", "3j", 0.023, 0.4416, 0], ["Pt", "3k", 0.2558, 0.2471, 0.5], ["Ga", "3j", 0.1381, 0.7445, 0], ["Ga", "3j", 0.3771, 0.2023, 0], ["Ga", "3k", 0.0201, 0.2785, 0.5], ["Ga", "3k", 0.5419, 0.4195, 0.5]], "relaxed_in": "r²SCAN", "starting_structure": "a calculated one from the Alexandria database"}, "ground_state": {"method": "r²SCAN", "program": "our DFT code", "energy_above_hull_meV_per_atom": 27, "magnetic_order": "none"}, "notes_on_the_results": {"notes": ["Within 1.5 eV of the Fermi level the density of states, per eV and atom and averaged over about 0.1 eV, is highest (0.44) at −1.20 eV. Within 1.5 eV of the Fermi level it is lowest (0.23) at +0.30 eV."]}, "run_times": {"this_property": ["Our DFT code, r²SCAN single point with density of states, 2 runs (21 atoms, 144 k-points, 1,024-point k-mesh for the density of states): 72 to 79 s each on 16 vCPUs (AMD EPYC).", "Of these, the runs added for the analysis of the shells (methods run: r²SCAN) used 19 vCPU-minutes.", "Of these, the runs added for the analysis of the Fermi level (methods run: r²SCAN) used 21 vCPU-minutes.", "A calculation may also rest on runs that weren't added for it."]}}